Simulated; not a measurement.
{"formula": "CdInSbSe", "space_group": "R3m", "property": "dielectric response", "method": {"name": "r²SCAN perturbation theory for the field, and r²SCAN+rVV10 finite displacements for the vibrations, at 0 K", "program": "dft", "known_error": "In our tests against measurements, in r²SCAN, electronic permittivities were typically 5% off (81 crystals)."}, "notes": ["The remaining notes are on the crystal's structure and ground state.", "With spin–orbit coupling a gap in r²SCAN+rVV10 is usually too narrow, so it needn't be nearer the real one than the gap without."], "caution": "Some of these results are doubtful; see the notes after them.", "structure": {"cell": {"a": 4.493, "c": 21.742}, "sites": [["Cd", "3a", 0, 0, 0], ["In", "3a", 0, 0, 0.506], ["Sb", "3a", 0, 0, 0.1282], ["Se", "3a", 0, 0, 0.6278]], "relaxed_in": "r²SCAN+rVV10", "starting_structure": "a guess, made by putting other elements into a structure that a learned potential had relaxed, and scaling its cell"}, "values": {"static_permittivity": null, "electronic_permittivity": null, "ionic_permittivity": null, "refractive_index": null, "principal_refractive_indices": null, "birefringence": null, "reflectance_below_the_gap": null, "electronic_polarisability_Å3_per_formula_unit": null, "static_permittivity_tensor": null, "electronic_permittivity_tensor": null, "born_charges_e": null, "infrared_active_frequencies_cm-1": null, "permittivity_that_each_adds": null, "other_optical_frequencies_cm-1": null, "highest_polar_longitudinal_frequency_cm-1": null}, "ground_state": {"method": "r²SCAN+rVV10", "program": "dft", "energy_above_hull_meV_per_atom": 35, "magnetic_order": "none"}, "notes_on_the_results": {"notes": ["The numbers that follow are only as calculated, and are too unsure to count as results. In r²SCAN+rVV10 the least direct gap is only 0.11 eV, under our limit of 0.3 eV, below which the response to a field may not be converged.", "Electronic permittivity ε∞, with the ions held: 11.79 in the plane of a and b and 9.57 along c, with a mean of 11.05. Well below the gap and above the vibrations, the mean gives a refractive index of 3.325, and the birefringence is 0.340, with the lower index for a field along c. The least direct gap is only 0.11 eV in r²SCAN, whose gaps are usually too narrow, so the electronic permittivity and the figures that follow from it may be too large. In our tests r²SCAN's ε∞ was 7% above measurement in GaAs, but 29% in Cu₂O, whose band edge has d states.", "Born charges in e, as means over directions: Cd +2.25, In +2.45, Sb −1.99 (principal values −2.14, −2.14 and −1.69), Se −2.71 (principal values −3.11, −2.50 and −2.50). For a shift and a field along c they are +2.33, +2.48, −1.69 and −3.11.", "Static permittivity, with the ions free and the cell held: 15.1 in the plane of a and b and 12.9 along c, with a mean of 14.4. Of the 3.30 that the ions add to the mean permittivity, 1.58 comes from the vibration at 144 cm⁻¹ (kinetic energy 64% Se and 36% Cd), 0.63 from that at 187 cm⁻¹ (58% Se and 42% In) and 0.61 from that at 191 cm⁻¹ (51% In and 49% Sb). The lowest vibration that adds 0.1 or more is at 122 cm⁻¹ (48% Cd, 27% In and 21% Se), and adds 0.23. The polar vibrations' mean frequency, weighted by what each adds and taken over inverse squares, is 156 cm⁻¹. That leaves out those under 122 cm⁻¹, which together add only 0.01.", "Optical vibrations at Γ, without the longitudinal shift, in cm⁻¹: 31* (×2), 122*, 144* (×2), 164*, 187*, 191* (×2). Those marked * are infrared-active. The lowest optical vibration's kinetic energy is 38% Cd, 22% In, 22% Sb and 18% Se, and the highest one's 51% In and 49% Sb. With the field that a long polar wave brings, the highest frequency in any direction is 208 cm⁻¹, and that vibration's kinetic energy is 54% Se and 39% In.", "Spin–orbit coupling closes the gap in r²SCAN+rVV10, so these values, which leave it out, may be far off.", "The remaining notes are on the crystal's structure and ground state.", "In r²SCAN+rVV10, a gap as narrow as this crystal's is often half the real one, or less."]}, "run_times": {"this_property": ["r²SCAN+rVV10 finite-difference Γ-point phonons with their ground state (4 atoms, 338 k-points): 26 s on 16 vCPUs (AMD EPYC).", "r²SCAN DFPT permittivity and Born charges with their ground state (4 atoms, 338 k-points, 8,000-point k-mesh for the density and further k-points of its own for the field's response): 90 s on 16 vCPUs (AMD EPYC).", "Together these used 31 vCPU-minutes."]}}